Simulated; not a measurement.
{"material": "amorphous Nb₃₉Ti₃₄Hf₂₇ oxide", "family": "optical oxide films and glasses", "design": {"base": "Ti", "second": "Nb", "second_percent": 39, "third": "Hf", "third_percent": 27, "fourth": null, "fourth_percent": 0}, "nominal_atomic_percent": {"Hf": 8.45, "Nb": 12.21, "O": 68.7, "Ti": 10.64}, "method": "One cell of this glass, which learned potentials quenched from the melt and DFT then relaxed. One cell's values scatter about the glass's. Springs kept the hot anions from pairing. So fast a quench leaves more disorder than a real glass has, and the composition may really crystallise or unmix. VASP then calculated the cells in r²SCAN+rVV10 at one k-point, without spin. A cell counts as relaxed if no force is over 0.15 eV/Å. A learned potential proposes how the ions follow a strain or a field, and directions in which it slides are pinned. That can leave one cell's modulus a fifth too high. The moduli are Voigt's averages, an upper bound. Neighbours are counted within 1.32 times the cation's usual distance to its three nearest anions, and their means are over the cations. The mean bond length averages each kind of bond's median. The formation energy is from the elements' crystals and molecules, whose runs had their own cutoff and k-meshes, with no correction. The electrons' responses are plain r²SCAN's. The spectrum is of independent electrons on a finer mesh, with the empty bands raised by HSE06's shift. Tauc's line is fitted where α is 30,000 to 200,000 per cm, and no gap is given where it ends well below the cells' lowest transitions. The index is at 633 nm, from ε∞ in a finite field, with that spectrum's dispersion.", "check_against_measurements": {"summary": "Against measurements on dense films and bulk glasses of oxides and oxynitrides, this method's mean error, and its root-mean-square error in a change, were: density 1% low and 5% (45 cases); Young's modulus 18% low and 21% (29 cases); index 1% high and 3% (34 cases); dielectric constant κ 3% low and 37% (76 cases); Tauc gap 13% low and 23% (31 cases, and 1 with no value). Over amorphous materials of all sorts, they were 1% high and 2% for 50 bond lengths, and 1% high and 13% for 53 coordination numbers. No formation energy or thermal conductivity was compared.", "properties": {"density": {"bar": "met", "least_change_taken_as_resolved": "12%"}, "Young's modulus": {"bar": "missed, with an error in a change of 21% (23% among films), against a bar of 11% and 64% for predicting no change", "least_change_taken_as_resolved": "26%"}, "refractive index": {"bar": "missed, with an error in a change of 4.1% among films, against a bar of 3.5% and 19% for predicting no change", "least_change_taken_as_resolved": "7%"}, "dielectric constant κ": {"bar": "missed, with an error in a change of 37% (45% among films), against a bar of 15% and 90% for predicting no change", "least_change_taken_as_resolved": "57%"}, "Tauc gap": {"bar": "missed, with an error in a change of 23%, against a bar of 9% and 39% for predicting no change", "least_change_taken_as_resolved": "26%"}, "mean bond length": {"bar": "missed, with an error in a change of 2.7% among films, against a bar of 2% and 22% for predicting no change", "least_change_taken_as_resolved": "4%"}, "mean coordination number": {"bar": "missed, with an error in a change of 13% (15% among films), against a bar of 10% and 69% for predicting no change", "least_change_taken_as_resolved": "17%"}}}, "atoms_in_the_cell": {"Hf": 9, "Nb": 12, "O": 68, "Ti": 10}, "density_g_per_cm3": 5.386, "youngs_modulus_gpa": 105.623, "mean_coordination": 5.774, "mean_bond_length_angstrom": 1.988, "formation_energy_ev_per_atom": -3.213, "static_dielectric_constant": 22.392, "refractive_index": 2.174, "tauc_gap_ev": 4.156, "bulk_modulus_gpa": 87.282, "shear_modulus_gpa": 40.677, "electronic_dielectric_constant": 4.501, "hse06_gap_between_levels_at_gamma_ev": 4.223, "failures": [], "structure_from_the_learned_potential": {"cubic_cell_side_angstrom": 10.996, "positions_angstrom": {"Hf": [[4.278, 10.264, 2.495], [5.167, 9.929, 9.979], [1.752, 9.214, 9.556], [6.928, 4.359, 2.414], [4.122, 7.127, 8.336], [0.432, 6.635, 7.711], [7.675, 2.379, 5.328], [5.548, 4.409, 9.609], [1.791, 4.627, 4.883]], "Nb": [[7.161, 9.818, 4.387], [5.69, 1.568, 8.241], [8.353, 5.498, 7.484], [2.371, 0.952, 8.047], [10.191, 9.073, 5.127], [5.328, 4.623, 5.803], [3.191, 6.728, 2.125], [9.392, 1.658, 2.186], [7.152, 9.07, 7.433], [0.039, 1.528, 5.676], [3.738, 1.875, 5.055], [8.862, 4.486, 10.718]], "O": [[7.038, 1.541, 7.035], [2.007, 2.798, 9.012], [10.405, 7.724, 6.295], [4.504, 6.186, 0.93], [10.488, 5.386, 0.088], [10.434, 1.517, 3.911], [7.544, 7.188, 7.084], [10.311, 7.019, 2.701], [2.186, 7.563, 8.186], [8.167, 6.705, 0.003], [9.918, 3.423, 9.381], [4.088, 0.622, 9.273], [8.294, 8.976, 9.017], [2.372, 10.789, 2.259], [9.432, 2.251, 6.3], [8.683, 8.732, 3.783], [4.123, 1.421, 7.023], [9.531, 8.511, 0.847], [1.416, 6.975, 1.516], [8.888, 5.199, 1.926], [9.47, 6.468, 8.807], [1.436, 6.064, 6.064], [4.367, 0.441, 4.096], [6.022, 9.359, 5.801], [4.058, 3.543, 10.661], [6.856, 6.647, 2.222], [1.616, 0.24, 10.021], [4.924, 0.093, 0.76], [0.445, 1.496, 7.799], [2.153, 10.175, 7.79], [2.564, 2.715, 3.735], [8.154, 2.997, 3.356], [5.771, 6.455, 9.553], [8.863, 2.933, 0.745], [1.862, 4.494, 0.828], [2.105, 1.164, 5.924], [3.616, 8.627, 10.039], [3.626, 5.317, 9.105], [6.788, 4.665, 0.351], [4.844, 6.202, 6.663], [0.452, 9.015, 3.742], [5.57, 2.616, 5.117], [8.197, 0.497, 1.831], [0.381, 2.057, 1.391], [0.614, 4.382, 3.106], [1.0, 5.001, 8.827], [10.87, 10.612, 5.91], [7.566, 0.596, 4.444], [6.139, 8.643, 0.214], [3.07, 5.611, 3.539], [3.674, 8.372, 2.726], [5.606, 2.827, 1.885], [5.416, 3.575, 7.785], [10.672, 10.772, 1.775], [0.028, 8.249, 9.277], [0.778, 3.342, 6.064], [1.254, 9.315, 0.566], [7.363, 4.393, 6.168], [8.454, 9.676, 6.172], [6.497, 10.756, 8.648], [6.113, 9.523, 2.933], [2.901, 1.914, 1.082], [3.535, 3.916, 5.743], [10.049, 4.924, 7.019], [5.378, 8.679, 8.213], [7.667, 4.575, 8.996], [5.866, 4.987, 4.054], [6.081, 2.282, 10.011]], "Ti": [[2.394, 4.278, 9.972], [0.06, 8.945, 1.901], [4.784, 2.041, 0.548], [0.162, 3.391, 8.104], [6.193, 6.891, 0.336], [9.334, 7.947, 9.981], [1.337, 0.334, 0.927], [1.79, 3.03, 1.999], [8.6, 7.107, 1.916], [0.112, 5.593, 1.807]]}}, "structure_relaxed_by_dft": {"cubic_cell_side_angstrom": 10.975, "positions_angstrom": {"Hf": [[4.093, 10.176, 2.468], [5.238, 9.884, 10.011], [1.818, 9.198, 9.453], [6.903, 4.334, 2.404], [4.182, 7.118, 8.336], [0.461, 6.637, 7.724], [7.646, 2.344, 5.264], [5.599, 4.396, 9.585], [1.81, 4.644, 4.89]], "Nb": [[6.97, 9.792, 4.413], [5.7, 1.54, 8.207], [8.361, 5.476, 7.454], [2.363, 0.959, 7.977], [10.079, 9.015, 5.092], [5.329, 4.595, 5.816], [2.978, 6.6, 1.996], [9.37, 1.653, 2.057], [7.215, 9.117, 7.515], [0.028, 1.516, 5.577], [3.732, 1.865, 5.012], [8.883, 4.588, 10.723]], "O": [[6.998, 1.424, 6.95], [2.043, 2.8, 8.951], [10.389, 7.736, 6.32], [4.451, 6.246, 0.886], [10.548, 5.332, 0.2], [10.405, 1.503, 3.805], [7.624, 7.195, 7.138], [9.918, 6.7, 3.284], [2.241, 7.542, 8.151], [8.175, 6.695, 0.066], [9.956, 3.459, 9.342], [4.168, 0.576, 9.225], [8.395, 8.909, 9.063], [2.181, 10.808, 2.284], [9.399, 2.208, 6.226], [8.471, 8.676, 3.746], [4.11, 1.431, 6.989], [9.679, 8.339, 1.052], [1.084, 7.011, 1.749], [8.83, 5.157, 1.878], [9.503, 6.376, 8.895], [1.456, 6.08, 6.067], [4.267, 0.383, 4.071], [5.965, 9.427, 5.94], [4.096, 3.485, 10.579], [6.814, 6.581, 2.28], [1.658, 0.287, 9.893], [4.834, 0.042, 0.788], [0.449, 1.49, 7.725], [2.206, 10.153, 7.685], [2.63, 2.763, 3.672], [8.125, 2.981, 3.327], [5.79, 6.441, 9.561], [8.832, 2.936, 0.68], [2.133, 4.644, 0.861], [2.081, 1.167, 5.851], [3.668, 8.607, 9.973], [3.678, 5.291, 9.052], [6.749, 4.686, 0.362], [4.922, 6.197, 6.666], [0.294, 9.026, 3.63], [5.549, 2.584, 5.088], [8.139, 0.497, 1.8], [0.458, 2.216, 1.314], [0.63, 4.364, 3.114], [1.058, 5.009, 8.814], [10.81, 10.559, 5.807], [7.432, 0.572, 4.364], [6.213, 8.625, 0.266], [3.069, 5.624, 3.511], [3.418, 8.301, 2.505], [5.584, 2.803, 1.859], [5.45, 3.528, 7.757], [10.629, 10.921, 1.457], [0.097, 8.193, 9.31], [0.746, 3.332, 5.976], [1.42, 9.358, 0.476], [7.378, 4.358, 6.162], [8.409, 9.649, 6.104], [6.609, 10.728, 8.729], [5.865, 9.374, 3.026], [2.897, 1.911, 1.018], [3.523, 3.918, 5.761], [10.079, 4.946, 7.01], [5.495, 8.637, 8.27], [7.671, 4.575, 8.983], [5.851, 4.933, 4.067], [6.133, 2.251, 9.988]], "Ti": [[2.446, 4.287, 9.929], [0.216, 9.149, 1.801], [4.819, 2.003, 0.5], [0.193, 3.391, 8.08], [6.188, 6.858, 0.385], [9.383, 7.841, 10.051], [1.41, 0.519, 0.801], [1.872, 3.145, 1.96], [8.523, 7.235, 2.229], [10.796, 5.61, 2.064]]}}, "run_times": ["melt and quench on the learned potential PET-MAD-S 1.6 (with VASP's single points, to correct its pressure), 6 runs (96 to 99 atoms): 4,082 to 7,681 s each on 4 vCPUs (AMD EPYC, Intel Xeon).", "r²SCAN+rVV10 relaxation in VASP, 6 runs (96 to 99 atoms): 640 to 5,056 s each on 16 vCPUs (AMD EPYC, Intel Xeon).", "r²SCAN response to a field in VASP, 4 runs (99 atoms): 1,629 to 3,220 s each on 16 vCPUs (AMD EPYC, Intel Xeon).", "r²SCAN+rVV10 force constants in VASP, 4 runs (99 atoms): 786 to 1,015 s each on 16 vCPUs (AMD EPYC).", "r²SCAN+rVV10 elastic constants in VASP, 6 runs (96 to 99 atoms): 1,270 to 1,962 s each on 16 vCPUs (AMD EPYC, Intel Xeon).", "HSE06 levels in VASP, 4 runs (99 atoms): 250 to 388 s each on 16 vCPUs (AMD EPYC, Intel Xeon).", "r²SCAN optical spectrum in VASP, 4 runs (99 atoms): 820 to 1,498 s each on 16 vCPUs (AMD EPYC, Intel Xeon).", "r²SCAN response to a field in VASP (again, by damped steps, as the Born charges had missed their sum rule) (99 atoms): 5,190 s on 16 vCPUs (AMD EPYC)."]}